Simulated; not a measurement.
{"formula": "La5RhIr2", "space_group": "Cmcm", "property": "electric field gradients and quadrupole couplings", "method": {"name": "r²SCAN", "program": "dft", "known_error": "These runs use's own PAW data, which differ from the ground state's."}, "notes": ["The gradients are for atoms at rest. Vzz is the tensor's principal value of largest size. A coupling is the size of eQVzz/h, for the isotope's tabulated quadrupole moment Q (Stone, IAEA, INDC(NDS)-0833, 2021). A site's number counts its element's sites in the structure's order.", "Spin–orbit coupling is left out, which can move the gradients at and beside Ir. In our tests it moved some heavy elements' by next to nothing, and Bi's in Bi₂Se₃ by over half.", "At La1, La2, La3 and Rh, a coarser mesh of k-points may change the gradient by up to a quarter, or by 0.04 × 10²¹ V/m² where it is small."], "structure": {"cell": {"a": 5.707, "b": 13.395, "c": 14.083}, "sites": [["La", "4c", 0, 0.2475, 0.25], ["La", "8f", 0, 0.1726, 0.5669], ["La", "8f", 0, 0.4496, 0.6184], ["Rh", "4c", 0, 0.7046, 0.25], ["Ir", "8f", 0, 0.3523, 0.061]], "relaxed_in": "r²SCAN", "starting_structure": "a calculated one from the Alexandria database"}, "values": {"sites": {"La1": {"Vzz_1e21_V_per_m2": 5.29, "asymmetry": 0.49, "isotope": "139La", "quadrupole_coupling_size_MHz": 26.4, "highest_NQR_line_MHz": 5.51}, "La2": {"Vzz_1e21_V_per_m2": -3.88, "asymmetry": 0.41, "isotope": "139La", "quadrupole_coupling_size_MHz": 19.3, "highest_NQR_line_MHz": 4.07}, "La3": {"Vzz_1e21_V_per_m2": -2.92, "asymmetry": 0.51, "isotope": "139La", "quadrupole_coupling_size_MHz": 14.5, "highest_NQR_line_MHz": 3.03}, "Rh": {"Vzz_1e21_V_per_m2": 0.81, "asymmetry": 0.16}, "Ir": {"Vzz_1e21_V_per_m2": -8.1, "asymmetry": 0.14, "Vzz_axis": "at 62° to its shortest bond (to La)", "isotope": "191Ir", "quadrupole_coupling_size_MHz": 160, "highest_NQR_line_MHz": 80.2}}}, "ground_state": {"method": "r²SCAN", "program": "dft", "energy_above_hull_meV_per_atom": 69, "magnetic_order": "none"}, "notes_on_the_results": {"notes": ["Among the atoms of Ir, Vzz lies along 2 different directions.", "By Löwdin's projections in the DFT code, Ir's d orbitals hold 8.13 electrons, and dxy + dx²−y² − (dxz + dyz)/2 − dz² is −0.03, with z along the axis of Vzz. These counts move charge from anions to cations, so they compare only between sites with like neighbours, and to about 0.03 electron. A positive imbalance makes Vzz more positive, but uneven p orbitals, which aren't counted, often outweigh it.", "The gradient at Ir is less sure than the known error says."]}, "run_times": {"this_property": ["r²SCAN single point with electric field gradients (16 atoms, 384 k-points): 5.7 min on 4 vCPUs (Intel Xeon).", "r²SCAN single point with electric field gradients on a coarser k-mesh as a check (16 atoms, 180 k-points): 5.1 min on 4 vCPUs (Intel Xeon).", "r²SCAN single point (16 atoms, 180 k-points): 54 s on 16 vCPUs (Intel Xeon).", "Together these used 58 vCPU-minutes."]}}